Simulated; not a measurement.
{"material": "amorphous AlBO₃ on InGaAs₂", "family": "amorphous insulators on silicon, germanium and other cubic channels", "design": {"channel": "InGaAs2", "host": "Al", "guest": "B", "share": 0.5, "nitrogen": 0}, "what": "one periodic stack of amorphous AlBO₃ and InGaAs₂(001), with two interfaces", "formula": "Al35Ga24In24As40B35O117", "method": "A stack is periodic, with two abrupt interfaces on InGaAs₂(001), and has no native oxide, interlayer, hydrogen or fixed charge. Both of the channel's faces end in Ga and In. The insulator has just enough extra anions to take the electrons of the faces' cut bonds. The channel is an unstrained, ordered cell of eight atoms, and not a random alloy. The insulator was melted and quenched between the faces by the learned potential PET-MAD, with every mass set to 25 u, under restraints that keep the channel whole, its back bonds free of anions, the anions apart and the film unpolarised. Then r²SCAN relaxed it for up to about eight steps at one k-point, with the channel's inner planes held, and lined up the two sides by the potentials at their atoms. The insulator's edges are medians over 6 cells of the glass alone, which PET-MAD quenched and r²SCAN relaxed. They are from PBE0 with 1/ε∞ of exact exchange, in one snapshot of PET-MAD's zero-point and 300 K vibrations. The channel's edges are HSE06's at r²SCAN's lattice, with the valence edge raised as spin–orbit coupling raises r²SCAN's. The code is our DFT code, but for the channel's lattice and spin–orbit shift and the glass's ε∞, which are VASP's.", "check_against_measurements": {"summary": "This method failed its check, against internal photoemission from one group on 12 channels and photoemission from seven groups on silicon. Between channels, a change in the insulator's conduction edge over the channel's valence edge was 0.68 eV off (root mean square), where 0.5 was allowed and predicting no change gives 0.70. A change of insulator was 0.69 eV off for electrons, against 0.64, and 0.87 for holes, against 0.92. Without silica, both were about twice as far off as predicting no change. Against internal photoemission, the conduction edges of insulators other than silica lay 0.5 eV too low on silicon, on average, and 0.5 eV too high on germanium. Barriers for holes were 0.7 eV too high on average, and Al₂O₃'s and HfO₂'s on silicon 0.9 to 2.3 eV too high. Nine of the alloy channels weren't compared, SiGe among them. The channel's gap, which the barrier for electrons subtracts, is unchecked, as are the density, the permittivity and the bonds.", "properties": {}}, "caveats": ["The potential feels no long-range field, and it sets where the ions near the interface end up, and so the interface's dipole. Melting eight pairs again in r²SCAN moved their mean barriers by up to 0.7 eV, and the standard errors leave that out.", "A stack has a gap if r²SCAN gives it over 0.3 eV at its one k-point. The others are averaged in, and the mean is unsound if they are the majority.", "By our own rule, a cell is partly crystallised if its cations' strongest Bragg peak is over half a perfect crystal's. Glassy ones have 0.15 to 0.4 of it, and some lie between.", "The hybrid's gaps of these glasses can miss those of real films by about 2 eV either way. Silica's is 9.9 eV against a measured 8.9 (Afanas'ev and Stesmans, 2000)."], "against_photoemission": "This very pair wasn't compared. In the check's Al₂O₃ on InGaAs₂, the insulator's conduction edge over the channel's valence edge is 0.27 eV below one group's measured value, and the barrier for holes is 1.33 eV above what follows from that group's gap of the insulator. This design may miss by another amount.", "this_stack": {"electron_barrier_ev": 2.98, "hole_barrier_ev": 4.979, "r2scan_gap_at_one_k_point_ev": 1.418}, "mean_of_all_stacks": {"electron_barrier_ev": 4.162, "hole_barrier_ev": 3.797, "percent_with_a_gap": 100.0}, "partly_crystallised": false, "strongest_bragg_peak_of_the_cations": 0.123, "mean_atom_of_the_channel_faces": {"bonds_to_insulator_anions": 2.562, "bonds_to_insulator_cations": 0.188, "bonds_along_the_face": 0.0, "share_with_under_four_bonds": 0.0}, "largest_force_left_ev_angstrom": 0.058, "quench_ps": 13.8, "structure_from_learned_potential": {"lattice_angstrom": [[11.782, 0.0, 0.0], [0.0, 11.782, 0.0], [0.0, 0.0, 32.659]], "sites_fractional": [["Ga", 0.9959, 0.9828, 0.445], ["In", 0.2274, 0.2515, 0.4574], ["Ga", 0.9918, 0.501, 0.4368], ["In", 0.2119, 0.7394, 0.465], ["Ga", 0.501, 0.9996, 0.4419], ["In", 0.8077, 0.2701, 0.4563], ["Ga", 0.5601, 0.5241, 0.4518], ["In", 0.7719, 0.7453, 0.4646], ["As", 0.1203, 0.3732, 0.4012], ["As", 0.3849, 0.1457, 0.4082], ["As", 0.1302, 0.8696, 0.4048], ["As", 0.3929, 0.6322, 0.4169], ["As", 0.6363, 0.367, 0.408], ["As", 0.8946, 0.1266, 0.4042], ["As", 0.6233, 0.8605, 0.4092], ["As", 0.8765, 0.6398, 0.401], ["Ga", 0.0038, 0.2505, 0.3584], ["In", 0.2591, 0.0085, 0.3619], ["Ga", 0.0034, 0.7522, 0.3597], ["In", 0.2626, 0.5087, 0.3637], ["Ga", 0.5059, 0.258, 0.3615], ["In", 0.7479, 0.9967, 0.363], ["Ga", 0.5011, 0.7494, 0.3636], ["In", 0.7515, 0.502, 0.3599], ["As", 0.1151, 0.125, 0.3156], ["As", 0.385, 0.375, 0.3156], ["As", 0.1151, 0.625, 0.3156], ["As", 0.385, 0.875, 0.3156], ["As", 0.6151, 0.125, 0.3156], ["As", 0.885, 0.375, 0.3156], ["As", 0.6151, 0.625, 0.3156], ["As", 0.885, 0.875, 0.3156], ["Ga", 0.0, 0.0, 0.2706], ["In", 0.25, 0.25, 0.2706], ["Ga", 0.0, 0.5, 0.2706], ["In", 0.25, 0.75, 0.2706], ["Ga", 0.5, 0.0, 0.2706], ["In", 0.75, 0.25, 0.2706], ["Ga", 0.5, 0.5, 0.2706], ["In", 0.75, 0.75, 0.2706], ["As", 0.1151, 0.375, 0.2255], ["As", 0.385, 0.125, 0.2255], ["As", 0.1151, 0.875, 0.2255], ["As", 0.385, 0.625, 0.2255], ["As", 0.6151, 0.375, 0.2255], ["As", 0.885, 0.125, 0.2255], ["As", 0.6151, 0.875, 0.2255], ["As", 0.885, 0.625, 0.2255], ["Ga", 0.0, 0.25, 0.1804], ["In", 0.25, 0.0, 0.1804], ["Ga", 0.0, 0.75, 0.1804], ["In", 0.25, 0.5, 0.1804], ["Ga", 0.5, 0.25, 0.1804], ["In", 0.75, 0.0, 0.1804], ["Ga", 0.5, 0.75, 0.1804], ["In", 0.75, 0.5, 0.1804], ["As", 0.1151, 0.125, 0.1353], ["As", 0.385, 0.375, 0.1353], ["As", 0.1151, 0.625, 0.1353], ["As", 0.385, 0.875, 0.1353], ["As", 0.6151, 0.125, 0.1353], ["As", 0.885, 0.375, 0.1353], ["As", 0.6151, 0.625, 0.1353], ["As", 0.885, 0.875, 0.1353], ["Ga", 0.9948, 0.0059, 0.0927], ["In", 0.257, 0.2452, 0.0879], ["Ga", 0.0025, 0.5008, 0.0932], ["In", 0.2484, 0.7518, 0.09], ["Ga", 0.4968, 0.0074, 0.0894], ["In", 0.7464, 0.2523, 0.0916], ["Ga", 0.5066, 0.4953, 0.0916], ["In", 0.7435, 0.7541, 0.0893], ["As", 0.1187, 0.3805, 0.0482], ["As", 0.3987, 0.138, 0.0363], ["As", 0.127, 0.9042, 0.0492], ["As", 0.385, 0.613, 0.0504], ["As", 0.6309, 0.3846, 0.0447], ["As", 0.873, 0.1224, 0.0482], ["As", 0.6112, 0.8896, 0.0453], ["As", 0.8867, 0.6195, 0.0498], ["Ga", 0.9861, 0.2608, 0.0114], ["In", 0.2679, 0.0076, 0.9912], ["Ga", 0.9952, 0.773, 0.0208], ["In", 0.2525, 0.4969, 0.9993], ["Ga", 0.5207, 0.2849, 0.992], ["In", 0.7536, 0.0038, 0.9943], ["Ga", 0.4751, 0.7648, 0.0115], ["In", 0.7704, 0.4969, 0.9953], ["Al", 0.2807, 0.2637, 0.5813], ["O", 0.9445, 0.9791, 0.7709], ["O", 0.8898, 0.421, 0.4708], ["O", 0.6949, 0.6354, 0.6166], ["O", 0.6105, 0.2596, 0.948], ["O", 0.322, 0.1064, 0.7894], ["O", 0.8414, 0.6603, 0.8631], ["O", 0.2916, 0.5862, 0.5581], ["B", 0.718, 0.4007, 0.8296], ["Al", 0.1009, 0.6666, 0.9367], ["B", 0.6057, 0.1202, 0.5104], ["O", 0.2797, 0.2448, 0.7134], ["O", 0.2143, 0.956, 0.6619], ["O", 0.2188, 0.8188, 0.8555], ["O", 0.3722, 0.1558, 0.9228], ["B", 0.1389, 0.4201, 0.9216], ["O", 0.9135, 0.268, 0.7612], ["O", 0.1302, 0.5173, 0.9442], ["O", 0.1818, 0.1501, 0.5762], ["O", 0.7221, 0.6986, 0.8055], ["O", 0.6728, 0.9369, 0.9446], ["O", 0.9899, 0.3161, 0.5954], ["Al", 0.6624, 0.0027, 0.8439], ["Al", 0.0597, 0.9289, 0.7423], ["O", 0.3825, 0.9791, 0.5458], ["O", 0.5283, 0.214, 0.7694], ["O", 0.9825, 0.7345, 0.9619], ["O", 0.0679, 0.5543, 0.5367], ["O", 0.9765, 0.1291, 0.5585], ["O", 0.7659, 0.3978, 0.6391], ["O", 0.1053, 0.2161, 0.7748], ["Al", 0.6346, 0.9185, 0.7653], ["O", 0.1886, 0.624, 0.7319], ["O", 0.2773, 0.663, 0.8137], ["O", 0.0837, 0.8146, 0.621], ["Al", 0.0553, 0.1819, 0.6036], ["O", 0.0094, 0.152, 0.9106], ["O", 0.0848, 0.1801, 0.9786], ["O", 0.7587, 0.508, 0.829], ["Al", 0.2013, 0.4844, 0.5381], ["B", 0.191, 0.7521, 0.6171], ["O", 0.2348, 0.3618, 0.9218], ["Al", 0.6699, 0.2407, 0.9001], ["O", 0.0471, 0.9908, 0.4998], ["O", 0.7014, 0.3764, 0.5104], ["Al", 0.3265, 0.2746, 0.8951], ["O", 0.7518, 0.9792, 0.7981], ["Al", 0.9559, 0.8676, 0.5158], ["O", 0.5192, 0.7238, 0.9613], ["B", 0.3393, 0.0075, 0.5088], ["B", 0.992, 0.7973, 0.5905], ["B", 0.7224, 0.8848, 0.9139], ["B", 0.8882, 0.8049, 0.9581], ["O", 0.85, 0.0887, 0.948], ["O", 0.2927, 0.4175, 0.4998], ["B", 0.835, 0.9541, 0.7696], ["O", 0.7826, 0.7737, 0.6591], ["Al", 0.8384, 0.8815, 0.6865], ["Al", 0.458, 0.757, 0.7207], ["O", 0.391, 0.304, 0.5483], ["B", 0.0841, 0.1125, 0.9455], ["O", 0.7991, 0.2247, 0.5721], ["O", 0.2443, 0.7724, 0.5812], ["B", 0.0255, 0.6349, 0.5025], ["O", 0.0934, 0.5921, 0.4674], ["O", 0.6709, 0.5478, 0.6976], ["O", 0.3738, 0.9553, 0.9361], ["B", 0.3667, 0.0484, 0.9105], ["O", 0.487, 0.8646, 0.6856], ["Al", 0.097, 0.8739, 0.8273], ["O", 0.6201, 0.6469, 0.9056], ["O", 0.3373, 0.008, 0.8713], ["O", 0.1355, 0.2972, 0.6402], ["O", 0.8966, 0.8758, 0.465], ["O", 0.3902, 0.933, 0.4776], ["B", 0.4635, 0.9614, 0.7047], ["O", 0.2249, 0.6875, 0.6473], ["O", 0.7171, 0.6549, 0.9688], ["O", 0.0415, 0.3742, 0.9022], ["O", 0.177, 0.6762, 0.9906], ["O", 0.1517, 0.0231, 0.941], ["B", 0.8894, 0.161, 0.9221], ["O", 0.5686, 0.5235, 0.9644], ["O", 0.657, 0.1259, 0.87], ["Al", 0.2619, 0.3137, 0.6683], ["O", 0.8623, 0.2065, 0.6575], ["O", 0.1848, 0.3832, 0.5781], ["O", 0.4117, 0.3988, 0.9756], ["O", 0.3665, 0.2702, 0.6291], ["O", 0.9029, 0.6242, 0.5007], ["Al", 0.6725, 0.5179, 0.6444], ["O", 0.3402, 0.7487, 0.5188], ["Al", 0.3091, 0.8615, 0.8985], ["Al", 0.5772, 0.2866, 0.7294], ["O", 0.7119, 0.8244, 0.5929], ["B", 0.6818, 0.1947, 0.572], ["B", 0.6083, 0.5187, 0.7295], ["O", 0.0059, 0.0737, 0.6403], ["O", 0.5943, 0.033, 0.4854], ["O", 0.5056, 0.5158, 0.851], ["Al", 0.4476, 0.491, 0.6818], ["Al", 0.4709, 0.0834, 0.778], ["B", 0.4608, 0.4895, 0.9543], ["B", 0.8784, 0.1659, 0.5415], ["B", 0.6426, 0.6785, 0.7756], ["O", 0.9682, 0.8901, 0.5695], ["O", 0.3509, 0.8021, 0.7513], ["O", 0.3033, 0.4586, 0.6756], ["O", 0.8502, 0.4787, 0.5619], ["Al", 0.9741, 0.559, 0.5789], ["O", 0.4192, 0.6292, 0.6968], ["O", 0.983, 0.2634, 0.8296], ["B", 0.6894, 0.8163, 0.5511], ["O", 0.8202, 0.8005, 0.9236], ["B", 0.0035, 0.2475, 0.7891], ["B", 0.2942, 0.7315, 0.8443], ["O", 0.5892, 0.7694, 0.7569], ["O", 0.9025, 0.3619, 0.9798], ["B", 0.2927, 0.6984, 0.5535], ["O", 0.2241, 0.7737, 0.9339], ["Al", 0.2227, 0.1628, 0.7506], ["O", 0.6498, 0.1051, 0.5493], ["Al", 0.8032, 0.5035, 0.506], ["Al", 0.7704, 0.644, 0.9152], ["Al", 0.9026, 0.3852, 0.9267], ["O", 0.031, 0.661, 0.8894], ["B", 0.8917, 0.0959, 0.6546], ["O", 0.8321, 0.2591, 0.9067], ["O", 0.6109, 0.5703, 0.7667], ["O", 0.5948, 0.2519, 0.6762], ["O", 0.7793, 0.8145, 0.5246], ["B", 0.0889, 0.3852, 0.6098], ["O", 0.8424, 0.1584, 0.5039], ["O", 0.1245, 0.8304, 0.7756], ["B", 0.2535, 0.998, 0.6966], ["O", 0.3864, 0.7375, 0.8729], ["O", 0.7776, 0.8981, 0.7371], ["B", 0.5225, 0.4077, 0.8611], ["O", 0.7496, 0.3241, 0.8012], ["O", 0.5468, 0.9814, 0.8085], ["O", 0.2585, 0.0843, 0.5001], ["O", 0.1734, 0.0275, 0.728], ["B", 0.5952, 0.3388, 0.5053], ["Al", 0.2578, 0.6027, 0.6876], ["Al", 0.1156, 0.1111, 0.5234], ["O", 0.6999, 0.887, 0.874], ["Al", 0.0698, 0.2438, 0.8705], ["O", 0.5682, 0.2278, 0.4992], ["O", 0.9432, 0.6962, 0.5909], ["Al", 0.8477, 0.3593, 0.5939], ["O", 0.3997, 0.5473, 0.9262], ["B", 0.392, 0.378, 0.5168], ["B", 0.9576, 0.7128, 0.8644], ["O", 0.9938, 0.8904, 0.695], ["O", 0.5393, 0.0033, 0.7344], ["O", 0.4484, 0.3296, 0.8737], ["O", 0.6143, 0.2579, 0.5953], ["O", 0.8252, 0.5075, 0.9264], ["O", 0.5791, 0.8113, 0.5373], ["O", 0.0625, 0.7517, 0.5092], ["B", 0.7315, 0.7451, 0.6225], ["Al", 0.4781, 0.62, 0.8878], ["O", 0.3644, 0.0236, 0.7051], ["O", 0.5256, 0.4305, 0.7255], ["O", 0.1005, 0.2391, 0.4974], ["O", 0.0494, 0.4928, 0.6191], ["O", 0.2166, 0.2143, 0.8624], ["O", 0.7354, 0.3031, 0.7296], ["O", 0.6845, 0.5845, 0.4804], ["Al", 0.2461, 0.0829, 0.8361], ["Al", 0.2339, 0.7235, 0.766], ["B", 0.7731, 0.6217, 0.8309], ["Al", 0.4477, 0.8576, 0.5241], ["B", 0.2489, 0.758, 0.9755], ["Al", 0.0722, 0.9381, 0.6512], ["O", 0.3241, 0.8214, 0.9972], ["O", 0.6434, 0.3655, 0.8617], ["O", 0.5326, 0.4489, 0.6404], ["O", 0.9734, 0.8043, 0.8417], ["O", 0.8732, 0.8654, 0.9928], ["Al", 0.5151, 0.2984, 0.6304], ["O", 0.1188, 0.0162, 0.833], ["B", 0.8049, 0.2997, 0.765], ["O", 0.8211, 0.0135, 0.6645], ["Al", 0.7468, 0.2818, 0.6738], ["B", 0.602, 0.6424, 0.9534], ["O", 0.4999, 0.4145, 0.5014]]}, "structure_after_r2scan": {"lattice_angstrom": [[11.782, 0.0, 0.0], [0.0, 11.782, 0.0], [0.0, 0.0, 32.659]], "sites_fractional": [["Ga", 0.9895, 0.9777, 0.4433], ["In", 0.2199, 0.2486, 0.456], ["Ga", 0.9843, 0.4956, 0.4349], ["In", 0.202, 0.7311, 0.4624], ["Ga", 0.4947, 0.9969, 0.4402], ["In", 0.7976, 0.2651, 0.4533], ["Ga", 0.5515, 0.5201, 0.4497], ["In", 0.762, 0.7426, 0.4612], ["As", 0.1158, 0.3703, 0.4002], ["As", 0.3798, 0.1451, 0.4081], ["As", 0.1262, 0.8662, 0.4038], ["As", 0.3877, 0.6306, 0.4164], ["As", 0.6288, 0.3632, 0.4071], ["As", 0.8916, 0.1234, 0.403], ["As", 0.6164, 0.8576, 0.4077], ["As", 0.8733, 0.6376, 0.3996], ["Ga", 0.0005, 0.2476, 0.3578], ["In", 0.2565, 0.0059, 0.362], ["Ga", 0.0011, 0.7505, 0.3589], ["In", 0.26, 0.5064, 0.3636], ["Ga", 0.5019, 0.2544, 0.3607], ["In", 0.7451, 0.9938, 0.3629], ["Ga", 0.4967, 0.7459, 0.3624], ["In", 0.7478, 0.4982, 0.3597], ["As", 0.1151, 0.125, 0.3156], ["As", 0.385, 0.375, 0.3156], ["As", 0.1151, 0.625, 0.3156], ["As", 0.385, 0.875, 0.3156], ["As", 0.6151, 0.125, 0.3156], ["As", 0.885, 0.375, 0.3156], ["As", 0.6151, 0.625, 0.3156], ["As", 0.885, 0.875, 0.3156], ["Ga", 0.0, 0.0, 0.2706], ["In", 0.25, 0.25, 0.2706], ["Ga", 0.0, 0.5, 0.2706], ["In", 0.25, 0.75, 0.2706], ["Ga", 0.5, 0.0, 0.2706], ["In", 0.75, 0.25, 0.2706], ["Ga", 0.5, 0.5, 0.2706], ["In", 0.75, 0.75, 0.2706], ["As", 0.1151, 0.375, 0.2255], ["As", 0.385, 0.125, 0.2255], ["As", 0.1151, 0.875, 0.2255], ["As", 0.385, 0.625, 0.2255], ["As", 0.6151, 0.375, 0.2255], ["As", 0.885, 0.125, 0.2255], ["As", 0.6151, 0.875, 0.2255], ["As", 0.885, 0.625, 0.2255], ["Ga", 0.0, 0.25, 0.1804], ["In", 0.25, 0.0, 0.1804], ["Ga", 0.0, 0.75, 0.1804], ["In", 0.25, 0.5, 0.1804], ["Ga", 0.5, 0.25, 0.1804], ["In", 0.75, 0.0, 0.1804], ["Ga", 0.5, 0.75, 0.1804], ["In", 0.75, 0.5, 0.1804], ["As", 0.1151, 0.125, 0.1353], ["As", 0.385, 0.375, 0.1353], ["As", 0.1151, 0.625, 0.1353], ["As", 0.385, 0.875, 0.1353], ["As", 0.6151, 0.125, 0.1353], ["As", 0.885, 0.375, 0.1353], ["As", 0.6151, 0.625, 0.1353], ["As", 0.885, 0.875, 0.1353], ["Ga", 0.9931, 0.0073, 0.092], ["In", 0.2565, 0.2447, 0.0877], ["Ga", 0.0007, 0.5012, 0.093], ["In", 0.2467, 0.7527, 0.0902], ["Ga", 0.4954, 0.0074, 0.0889], ["In", 0.7455, 0.2526, 0.091], ["Ga", 0.5046, 0.4961, 0.091], ["In", 0.7403, 0.7564, 0.0895], ["As", 0.1125, 0.3765, 0.0477], ["As", 0.3924, 0.1339, 0.0342], ["As", 0.121, 0.9002, 0.0477], ["As", 0.3785, 0.6107, 0.0493], ["As", 0.6231, 0.3805, 0.0432], ["As", 0.8683, 0.1192, 0.0464], ["As", 0.6038, 0.8853, 0.0436], ["As", 0.8805, 0.618, 0.0495], ["Ga", 0.98, 0.2586, 0.0099], ["In", 0.2564, 0.0018, 0.9897], ["Ga", 0.9865, 0.7709, 0.0197], ["In", 0.2432, 0.4937, 0.9994], ["Ga", 0.5091, 0.2812, 0.9903], ["In", 0.7439, 0.9997, 0.9931], ["Ga", 0.4656, 0.7614, 0.0094], ["In", 0.7648, 0.4935, 0.9958], ["Al", 0.2673, 0.2555, 0.5798], ["O", 0.9265, 0.9703, 0.7674], ["O", 0.879, 0.4159, 0.4676], ["O", 0.6795, 0.6267, 0.6132], ["O", 0.5948, 0.2571, 0.9448], ["O", 0.3064, 0.097, 0.7872], ["O", 0.8261, 0.6537, 0.8611], ["O", 0.2827, 0.5763, 0.554], ["B", 0.7024, 0.3949, 0.8279], ["Al", 0.0871, 0.6596, 0.9351], ["B", 0.6008, 0.1141, 0.5079], ["O", 0.2643, 0.2334, 0.7112], ["O", 0.1971, 0.9492, 0.6587], ["O", 0.2051, 0.8097, 0.8527], ["O", 0.3585, 0.1499, 0.9185], ["B", 0.1259, 0.4151, 0.9188], ["O", 0.8949, 0.2572, 0.7588], ["O", 0.1164, 0.5111, 0.9416], ["O", 0.1682, 0.1422, 0.5748], ["O", 0.7008, 0.6914, 0.8047], ["O", 0.6621, 0.9314, 0.9429], ["O", 0.9753, 0.3085, 0.5937], ["Al", 0.6496, 0.9959, 0.8429], ["Al", 0.0436, 0.9201, 0.7403], ["O", 0.3729, 0.9702, 0.5454], ["O", 0.5128, 0.2037, 0.7668], ["O", 0.9703, 0.7278, 0.9604], ["O", 0.0573, 0.5473, 0.5352], ["O", 0.9634, 0.1223, 0.5562], ["O", 0.7512, 0.3901, 0.6366], ["O", 0.0857, 0.2031, 0.7703], ["Al", 0.6163, 0.9081, 0.7648], ["O", 0.173, 0.6126, 0.7297], ["O", 0.2664, 0.6564, 0.8105], ["O", 0.0689, 0.8028, 0.6193], ["Al", 0.0401, 0.1735, 0.6016], ["O", 0.9966, 0.1458, 0.9075], ["O", 0.0753, 0.1822, 0.9743], ["O", 0.7424, 0.5022, 0.8268], ["Al", 0.1892, 0.475, 0.5358], ["B", 0.1761, 0.7413, 0.6149], ["O", 0.2226, 0.3587, 0.9166], ["Al", 0.6588, 0.2346, 0.8985], ["O", 0.0376, 0.9838, 0.4984], ["O", 0.6906, 0.3741, 0.5083], ["Al", 0.312, 0.2681, 0.8912], ["O", 0.7352, 0.9701, 0.796], ["Al", 0.9448, 0.8606, 0.5135], ["O", 0.5083, 0.7182, 0.9591], ["B", 0.3315, 0.0021, 0.5085], ["B", 0.9777, 0.7887, 0.5882], ["B", 0.7108, 0.878, 0.9126], ["B", 0.8768, 0.7986, 0.9568], ["O", 0.8371, 0.0819, 0.9448], ["O", 0.2819, 0.4064, 0.498], ["B", 0.8172, 0.9444, 0.7673], ["O", 0.7668, 0.764, 0.6564], ["Al", 0.8215, 0.8709, 0.6847], ["Al", 0.4411, 0.7484, 0.7176], ["O", 0.3797, 0.2973, 0.5478], ["B", 0.0731, 0.1096, 0.9429], ["O", 0.7856, 0.2176, 0.5698], ["O", 0.2263, 0.7591, 0.5783], ["B", 0.016, 0.6285, 0.5009], ["O", 0.0865, 0.5851, 0.466], ["O", 0.6514, 0.5405, 0.6943], ["O", 0.3609, 0.9494, 0.9331], ["B", 0.3522, 0.0417, 0.9075], ["O", 0.4736, 0.8564, 0.6833], ["Al", 0.0826, 0.8628, 0.8247], ["O", 0.6091, 0.6398, 0.9032], ["O", 0.3208, 0.9994, 0.8684], ["O", 0.1207, 0.2891, 0.6385], ["O", 0.8893, 0.8702, 0.4619], ["O", 0.3862, 0.9312, 0.4769], ["B", 0.4473, 0.9521, 0.7029], ["O", 0.2136, 0.6794, 0.6453], ["O", 0.7048, 0.6472, 0.9675], ["O", 0.0278, 0.3688, 0.8995], ["O", 0.1675, 0.6695, 0.9879], ["O", 0.1396, 0.0191, 0.9387], ["B", 0.8775, 0.1556, 0.9197], ["O", 0.5553, 0.517, 0.9622], ["O", 0.6492, 0.1223, 0.8667], ["Al", 0.2464, 0.3044, 0.6668], ["O", 0.8446, 0.1964, 0.656], ["O", 0.171, 0.3744, 0.576], ["O", 0.3979, 0.3937, 0.9737], ["O", 0.3514, 0.2615, 0.6278], ["O", 0.8941, 0.6171, 0.4982], ["Al", 0.6569, 0.5095, 0.6413], ["O", 0.3304, 0.7429, 0.5173], ["Al", 0.2952, 0.8539, 0.8963], ["Al", 0.5608, 0.2785, 0.7274], ["O", 0.7013, 0.8158, 0.5898], ["B", 0.6692, 0.185, 0.5703], ["B", 0.5917, 0.5101, 0.7267], ["O", 0.9891, 0.0646, 0.638], ["O", 0.5964, 0.0307, 0.481], ["O", 0.4917, 0.5109, 0.8489], ["Al", 0.4326, 0.4825, 0.6787], ["Al", 0.4553, 0.0747, 0.7774], ["B", 0.4472, 0.4841, 0.9526], ["B", 0.8657, 0.1594, 0.539], ["B", 0.6231, 0.669, 0.7744], ["O", 0.9569, 0.8829, 0.5676], ["O", 0.33, 0.7945, 0.7459], ["O", 0.2883, 0.4493, 0.6734], ["O", 0.8389, 0.4714, 0.5595], ["Al", 0.9616, 0.5514, 0.5767], ["O", 0.4042, 0.6203, 0.6937], ["O", 0.9698, 0.2563, 0.8266], ["B", 0.6812, 0.81, 0.5478], ["O", 0.8085, 0.7936, 0.9221], ["B", 0.9866, 0.2373, 0.7863], ["B", 0.282, 0.7238, 0.8418], ["O", 0.5688, 0.7592, 0.7555], ["O", 0.8938, 0.3584, 0.9782], ["B", 0.2812, 0.689, 0.5508], ["O", 0.2096, 0.7683, 0.9312], ["Al", 0.2069, 0.1518, 0.7486], ["O", 0.6387, 0.0951, 0.5474], ["Al", 0.7934, 0.4985, 0.5032], ["Al", 0.7577, 0.6376, 0.9144], ["Al", 0.8908, 0.3807, 0.9255], ["O", 0.016, 0.6562, 0.8875], ["B", 0.8753, 0.0863, 0.6529], ["O", 0.8201, 0.2546, 0.9048], ["O", 0.5972, 0.5607, 0.7639], ["O", 0.5787, 0.2445, 0.6741], ["O", 0.7724, 0.8098, 0.5218], ["B", 0.0747, 0.377, 0.6079], ["O", 0.8296, 0.1539, 0.5014], ["O", 0.1064, 0.8186, 0.7728], ["B", 0.2381, 0.9884, 0.6935], ["O", 0.374, 0.7308, 0.8701], ["O", 0.7587, 0.8877, 0.735], ["B", 0.5066, 0.4017, 0.8582], ["O", 0.7333, 0.3198, 0.7988], ["O", 0.532, 0.9737, 0.808], ["O", 0.2504, 0.0778, 0.4995], ["O", 0.1593, 0.0157, 0.7256], ["B", 0.5852, 0.3338, 0.504], ["Al", 0.2428, 0.593, 0.6856], ["Al", 0.1059, 0.1039, 0.5217], ["O", 0.6877, 0.8801, 0.8724], ["Al", 0.0554, 0.2401, 0.8683], ["O", 0.5617, 0.2221, 0.4979], ["O", 0.9279, 0.6883, 0.5879], ["Al", 0.8336, 0.3524, 0.5914], ["O", 0.3868, 0.542, 0.9241], ["B", 0.3818, 0.3699, 0.5158], ["B", 0.9419, 0.7058, 0.8624], ["O", 0.9777, 0.8803, 0.6929], ["O", 0.5202, 0.9919, 0.7338], ["O", 0.4308, 0.3221, 0.8674], ["O", 0.6004, 0.2471, 0.5935], ["O", 0.8145, 0.5027, 0.9238], ["O", 0.5718, 0.8055, 0.533], ["O", 0.0522, 0.745, 0.5071], ["B", 0.7173, 0.7359, 0.6195], ["Al", 0.4668, 0.6147, 0.8865], ["O", 0.3492, 0.015, 0.7011], ["O", 0.5086, 0.4221, 0.7227], ["O", 0.0918, 0.2318, 0.4955], ["O", 0.0365, 0.4855, 0.6169], ["O", 0.2005, 0.2065, 0.8588], ["O", 0.7184, 0.2972, 0.7275], ["O", 0.6763, 0.5807, 0.4773], ["Al", 0.2292, 0.074, 0.834], ["Al", 0.2172, 0.714, 0.7633], ["B", 0.7551, 0.6154, 0.8299], ["Al", 0.4381, 0.8507, 0.5224], ["B", 0.2378, 0.7519, 0.9729], ["Al", 0.0548, 0.9281, 0.6489], ["O", 0.3145, 0.8156, 0.9933], ["O", 0.628, 0.3591, 0.8594], ["O", 0.5169, 0.4402, 0.637], ["O", 0.9579, 0.7947, 0.8381], ["O", 0.8642, 0.862, 0.9907], ["Al", 0.5001, 0.2886, 0.6279], ["O", 0.1042, 0.0053, 0.8279], ["B", 0.7877, 0.2927, 0.7631], ["O", 0.8058, 0.0023, 0.6623], ["Al", 0.7309, 0.2748, 0.6717], ["B", 0.5896, 0.6348, 0.9523], ["O", 0.4885, 0.4069, 0.5002]]}, "definitions": "The barrier for holes is the channel's valence edge less the insulator's, and that for electrons is the insulator's conduction edge less the channel's. By our own rule, the glass's valence edge passes over one filled level for every 20 anions, which in oxides usually puts it 0.2 to 0.7 eV under the highest, and with nitrogen can put it further. Its conduction edge passes over up to as many empty levels that are spread over fewer than ten atoms.", "run_times": ["r²SCAN and HSE06 on the channel's crystal in our DFT code (8 atoms): 279 s on 16 vCPUs (AMD EPYC).", "melt, quench and vibrations of the glass with PET-MAD, 6 runs (130 atoms): 977 to 2,703 s each on 4 vCPUs (AMD EPYC, Intel Xeon).", "r²SCAN relaxation of the glass in our DFT code, 6 runs (130 atoms): 220 to 573 s each on 16 vCPUs (AMD EPYC, Intel Xeon).", "levels of the glass in our DFT code, once with HSE06 and twice with dielectric-dependent PBE0, 6 runs (130 atoms): 246 to 554 s each on 16 vCPUs (AMD EPYC, Intel Xeon).", "melt and quench of the insulator on the channel with PET-MAD, 10 runs (275 atoms): 902 to 1,653 s each on 16 vCPUs (AMD EPYC, Intel Xeon).", "r²SCAN relaxation of the stack in our DFT code, 10 runs (275 atoms): 171 to 714 s each on 16 vCPUs (AMD EPYC, Intel Xeon)."]}